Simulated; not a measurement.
{"property": "adsorption energy", "adsorbate": "Si(OEt)4", "adsorbate_name": "tetraethoxysilane", "adsorbate_formula": "C8H20O4Si", "surface": "bare C54-TiSi₂(001)", "series": ["Adsorption of the compounds SiX4 on bare C54-TiSi₂(001), changing the ligands", "Adsorption of Si(OEt)4 on bare silicides and aluminides, changing the compound"], "definition": "The energy of the slab with one adsorbate, less those of the relaxed clean slab and the free adsorbate, so that a negative one means binding. It has no zero-point, thermal or spin–orbit term.", "method": "Plane-wave PAW DFT, with a dipole correction and Gaussian smearing of 0.2 eV, extrapolated to none. r²SCAN+rVV10 relaxed the slabs at a cutoff of 570 eV with a shifted 2×2 mesh, and their energies are single points with a Γ-centred 3×3 mesh. rev-vdW-DF2, vdW-DF2 and optB88-vdW each relaxed the lowest structure and its references again, with no search of its own (so a looser form may be lower in it) and with the slab scaled to its own lattice, at 510 eV (570 for vdW-DF2 and optB88-vdW). The free adsorbate is in a box, at Γ with 0.01 eV of smearing, relaxed from a conformer that the learned potential OrbMol chose. The DFT code's cutoffs are the middle of a smooth edge, and its single points have its search for lower electronic states. The slab's runs have no spin.", "slab": "The slab was cut from the bulk crystal, with 4 atomic layers. The lowest 2 are held at the bulk's places. Its cell has 32 Ti and 64 Si, and one adsorbate on one side, which is 0.64 per nm².", "search": "The learned potential PET-MAD with D3 and another learned potential proposed poses from 240 starts and 48 further moves. DFT took a few steps in 10 trials, and went on to relax 3. The search was for the whole molecule, and didn't look for its reactions, whose products may lie much lower. Starts were put in contact, so a barrier may lie between the gas and a structure here.", "known_errors": "This sort of face wasn't checked against measurements. On others r²SCAN+rVV10 mostly bound small adsorbates too strongly, with mean errors of 23% for atoms, radicals and CO on bare metals, 31% for other molecules there and 41% on bare conducting compounds. Against the RPA on its own structures, on Cu, Ru, Mo and TiN, r²SCAN+rVV10 bound molecules more strongly by 0.42 eV on average (44%, in 38 cases), and atoms and radicals by 0.45 eV (12%, in 17). rev-vdW-DF2 did so by 21% and 13%. In 70 random cases, two searches that were at least as thorough as this one differed by over 0.05 eV in five (by up to 1.2 eV, or about 50%), and in a sixth only one of them found a minimum with the molecule whole. So a lower structure is missed in a few per cent or more. In 25 cases, 1.3 to 2 times the area moved the energy by 0.02 eV on average (1%), and 0.19 at most. On ten metallic faces two more held layers moved CO's and O's energies by 0.06 eV on average (2%), and by 0.13 at most.", "notes": ["This four-layer slab takes a slight (2×1) distortion, which is calculated and not a measured one.", "The energies here count from a higher, metastable form."], "adsorption_energy_eV": {"r²SCAN+rVV10": -1.95, "rev-vdW-DF2": -2.03, "vdW-DF2": null, "optB88-vdW": -2.09}, "why_null": {"vdW-DF2": "The slab doesn't keep its form in that functional, where atoms of the clean one moved by up to 1.4 Å."}, "agreement": "The 3 functionals agree on the sign. They span 0.14 eV, or 7% of r²SCAN+rVV10's value.", "log10_of_the_desorption_rate_per_s": {"about": "Only an estimate, which takes the binding energy for the barrier. Its prefactor of 1e16 per second is assumed, and could be off by two or three powers of ten. Each 0.1 eV of error in the energy is about another, and r²SCAN+rVV10 mostly binds too strongly, so the true rate is probably higher, and may lie outside the range. A reaction may come first.", "150 °C": {"r²SCAN+rVV10": -7, "range_over_the_functionals": [-9, -7]}, "300 °C": {"r²SCAN+rVV10": -1, "range_over_the_functionals": [-2, -1]}}, "in_r²SCAN+rVV10": {"geometry": {"about": "A bond here is a distance within 0.4 Å of the sum of two covalent radii, or 0.3 Å with H.", "binding": "2 of its O are each bonded to 1 Ti of the surface; its Si is bonded to 1 Si of the surface.", "bonds_to_the_surface": {"adsorbate O (which had bonds to 1 C and 1 Si) to surface Ti": {"ang": [2.01, 2.03], "bond_index_ICOBI": [0.49, 0.46]}, "adsorbate Si (which had bonds to 4 O) to surface Si": {"ang": [2.44], "bond_index_ICOBI": [0.67]}}, "height_of_its_lowest_O_over_the_outermost_Si_and_Ti_ang": 2.1, "its_most_changed_bonds_free_and_adsorbed_ang": {"Si–O": [[1.625, 1.896], [1.625, 1.886], [1.625, 1.66], [1.625, 1.657]], "C–O": [[1.427, 1.398], [1.427, 1.448], [1.427, 1.445], [1.427, 1.42]], "C–H": [[1.093, 1.109], [1.092, 1.104], [1.094, 1.1], [1.092, 1.095]]}, "largest_move_in_the_slab_but_for_H_ang": {"Si": 0.24}, "shortest_distance_to_its_periodic_images_ang": 4.72}, "parts_of_the_energy_eV": {"straining_the_slab": 0.41, "straining_the_adsorbate": 4.5, "between_its_periodic_images_without_the_slab": -0.01, "joining_the_two_in_those_shapes": -6.85}, "rVV10's_term_within_the_whole_eV": -0.86, "bader_charges_e": {"net_on_the_adsorbate's_atoms": -0.77, "at_its_closest_bonds_before_and_after": {"adsorbate O (which had bonds to 1 C and 1 Si)": [-1.42, -1.32], "surface Ti": [1.23, 1.42], "adsorbate Si (which had bonds to 4 O)": [3.32, 2.48], "surface Si": [-0.66, -0.46]}}, "dipole_of_the_free_adsorbate_debye": 0.01, "work_function_clean_and_covered_eV": [3.84, 3.49], "d_band_centre_of_the_clean_site_from_the_fermi_level_eV": {"Ti": 0.96}, "other_relaxed_structures": [{"binding": "2 of its O are each bonded to 1 Ti of the surface; its Si is bonded to 1 Si of the surface.", "closest_bonds": ["adsorbate O (which had bonds to 1 C and 1 Si) to surface Ti, 2.02 Å", "adsorbate O (which had bonds to 1 C and 1 Si) to surface Ti, 2.03 Å"], "energy_from_the_same_zero_eV": -1.91}], "structure": {"about": "In Å, from the slab's nearest atom, with z along the outward normal.", "cell_ang": [[12.547, 0.0, 0.0], [-1.763, 12.492, 0.0], [0.0, 0.0, 30.0]], "adsorbate": ["Si -2.12 -1.13 2.14", "C -4.86 -3.35 3.46", "C -4.75 -1.88 3.12", "O -3.93 -1.65 1.95", "H -3.87 -3.78 3.63", "H -5.34 -3.90 2.65", "H -5.45 -3.47 4.37", "H -4.30 -1.34 3.95", "H -5.74 -1.46 2.92", "C -0.93 -4.00 4.64", "C -1.14 -3.37 3.27", "O -1.77 -2.11 3.43", "H -0.45 -4.97 4.54", "H -0.31 -3.36 5.26", "H -1.89 -4.13 5.14", "H -0.17 -3.25 2.76", "H -1.76 -4.03 2.65", "C 1.40 -0.73 3.56", "C 0.31 0.19 3.06", "O -0.39 -0.40 1.93", "H 1.93 -0.25 4.39", "H 0.98 -1.67 3.92", "H 2.12 -0.94 2.77", "H -0.43 0.40 3.83", "H 0.73 1.15 2.72", "C -3.77 1.55 4.45", "C -3.68 1.12 3.00", "O -2.53 0.34 2.80", "H -2.88 2.09 4.75", "H -4.64 2.20 4.59", "H -3.88 0.68 5.10", "H -4.59 0.61 2.67", "H -3.58 2.02 2.36"], "nearest_atoms_of_the_slab": ["Ti 0.00 0.00 0.00", "Ti -4.47 -1.62 0.00", "Si -1.75 -2.18 -0.03", "Ti -3.63 3.10 -0.19", "Si -6.28 -3.62 -0.16", "Si -5.31 0.83 -0.23", "Si 2.71 -0.50 -0.18", "Ti -0.85 -4.73 -0.18", "Si -2.74 0.68 -0.30", "Si 1.80 2.00 -0.17", "Si 0.78 -2.54 -0.22", "Si -3.53 -4.28 -0.14", "Si -7.19 -1.18 -0.14", "Si -0.89 2.65 -0.13", "Ti -5.44 -6.23 -0.20"]}}, "as_the_other_functionals_relaxed_it": {"rev-vdW-DF2": {"lattice_longer_by_percent": 0.6, "bond_from_its_O_to_Ti_ang": 2.01}, "optB88-vdW": {"lattice_longer_by_percent": 1.0, "bond_from_its_O_to_Ti_ang": 2.02}}, "orbital_levels_from_the_vacuum_eV": {"about": "An empty level within 1.2 eV of the vacuum is left out.", "r²SCAN+rVV10": {"free_adsorbate": {"highest_filled": -6.66}}}, "runs_below": "They are those on the slab with its adsorbate, and any that ran out of memory. The references' had like inputs, and are left out with their warnings. The first steps were stopped after six on purpose, which the DFT code can call a failure.", "run_times": ["run in the DFT code that needed more memory: 47 s on 8 vCPUs (AMD EPYC).", "relaxations with a learned potential, and not DFT (129 atoms): 66 s on one shared H100.", "search for poses with the learned potential PET-MAD-S 1.6.0 and D3 (129 atoms): 2,004 s on 16 vCPUs (AMD EPYC).", "r²SCAN+rVV10 first steps from several poses in the DFT code, 3 runs (129 atoms): 1,091 to 1,873 s each on 8 vCPUs (AMD EPYC, Intel Xeon).", "r²SCAN+rVV10 relaxation, 3 runs (129 atoms): 1,014 to 3,028 s each on 8 vCPUs (AMD EPYC, Intel Xeon).", "r²SCAN+rVV10 single point, 2 runs (129 atoms): 579 to 993 s each on 16 vCPUs (Intel Xeon).", "rev-vdW-DF2 relaxation (129 atoms): 2,793 s on 8 vCPUs (Intel Xeon).", "rev-vdW-DF2 single point (129 atoms): 79 s on 16 vCPUs (AMD EPYC).", "vdW-DF2 relaxation (129 atoms): 1,865 s on 8 vCPUs (Intel Xeon).", "vdW-DF2 single point (129 atoms): 96 s on 16 vCPUs (AMD EPYC).", "optB88-vdW relaxation (129 atoms): 1,212 s on 8 vCPUs (Intel Xeon).", "optB88-vdW single point (129 atoms): 107 s on 16 vCPUs (AMD EPYC)."]}